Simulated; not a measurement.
{"formula": "Rb2CdI2Cl2", "space_group": "Ama2", "property": "band gap", "method": {"name": "HSE06, without phonons or spin–orbit coupling, but for the values that name the coupling", "program": "dft"}, "notes": ["The change that spin–orbit coupling makes to the gap is from HSE06 made self-consistent with it.", "Coordinates of k are in the reciprocal axes of the conventional cell."], "caution": "The crystal's structure or ground state is in some doubt; see the notes after the results.", "values": {"band_gap_eV": 4.5, "gap_type": "indirect, but nearly direct", "valence_top_at": "zone-boundary point k = (0, 1, 0)", "conduction_bottom_at": "Γ", "least_direct_gap_eV": 4.52, "least_direct_gap_at": "Γ", "band_gap_with_spin_orbit_eV": 4.24, "gap_type_with_spin_orbit": "direct, or nearly so", "least_direct_gap_with_spin_orbit_eV": 4.24}, "structure": {"cell": {"a": 11.286, "b": 11.296, "c": 8.233}, "sites": [["Rb", "4a", 0, 0, 0], ["Rb", "4b", 0.25, 0.1681, 0.4522], ["Cd", "4b", 0.25, 0.2828, 0.9405], ["I", "8c", 0.0508, 0.305, 0.1378], ["Cl", "4b", 0.25, 0.0804, 0.8229], ["Cl", "4b", 0.25, 0.4276, 0.7122]], "relaxed_in": "r²SCAN+rVV10", "starting_structure": "a calculated one, made by putting other elements into a structure from the Materials Project or the Crystallography Open Database and relaxing it with the learned potential PET-OMat"}, "ground_state": {"method": "r²SCAN+rVV10", "program": "dft", "energy_above_hull_meV_per_atom": 33, "band_gap_eV": 3.89, "band_gap_with_spin_orbit_eV": 3.65, "magnetic_order": "none"}, "notes_on_the_results": {"notes": ["The remaining notes are on the crystal's structure and ground state.", "The crystal lies 33 meV per atom above another structure of this formula, one from Alexandria in space group I4/mmm."], "on_the_method": {"known_error": "In our tests on ten ionic halides to which it gave 4 to 6 eV, HSE06 was 1.1 to 2.6 eV narrower than the measured band gap."}}, "run_times": {"this_property": ["HSE06 single point with band energies (14 atoms, 16 k-points, bands at 3 k-points): 25 s on 16 vCPUs (AMD EPYC).", "HSE06 single point (14 atoms, 8 k-points): 11 s on 16 vCPUs (AMD EPYC 9R45).", "HSE06+SOC single point (14 atoms, 8 k-points): 58 s on 16 vCPUs (Intel Xeon 6975P-C).", "Together these used 25 vCPU-minutes."]}}